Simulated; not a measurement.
{"formula": "Si", "space_group": "Fd-3m", "property": "relaxed structure and ground state", "method": {"name": "PBE+D3", "program": "dft", "in_general": "The crystal is relaxed with density functional theory in a plane-wave PAW code, using PBE+D3, with spin. That is PBE, a GGA functional, with the D3(BJ) correction for dispersion forces. DFT starts from a learned potential's guess (PET-MAD or PET-OMat) where that lies near the starting structure, and from the starting structure too where the guess goes far. A few collinear magnetic orders are tried wherever a moment survives, and the relaxation keeps the starting symmetry unless such an order lowers it. All this is at 0 K, for perfectly ordered crystals, without zero-point energy, spin–orbit coupling or a Hubbard U."}, "values": {"volume_Å3_per_atom": 19.92, "density_g_per_cm3": 2.34, "formation_energy_eV_per_atom": 0.0, "band_gap_eV": 0.56, "least_direct_gap_eV": 2.56, "magnetic_order": "none"}, "structure": {"origin_choice": 2, "cell": {"a": 5.421}, "sites": [["Si", "8a", 0.125, 0.125, 0.125]], "relaxed_in": "PBE+D3", "starting_structure": "a measured one from the Crystallography Open Database", "before_relaxation": {"space_group": "Fd-3m", "origin_choice": 2, "cell": {"a": 5.431}, "sites": [["Si", "8a", 0.125, 0.125, 0.125]]}}, "measured": ["Measured at an unlisted temperature: a = 5.431 Å (Nyman et al., Journal of the American Chemical Society, 2009; COD 4104917). The relaxed volume is 0.6% smaller."], "notes_on_the_results": {"notes": ["Relaxed Si: space group Fd-3m, 2 atoms in the primitive cell, 19.92 Å³ per atom, 2.34 g/cm³", "Neighbours: Si has 4 Si at 2.35 Å [tetrahedron].", "Formation energy: 0.000 eV per atom, from Si (space group Fd-3m).", "Magnetism: no moments survive from a start with parallel spins.", "Band gap (PBE+D3): 0.56 eV, indirect, from Γ to a point near k = (0.86, 0, 0). The least direct gap is 2.56 eV, at Γ. Here k is in the reciprocal axes of the conventional cell."]}, "run_times": {"this_calculation": ["PBE+D3 single point, 2 runs (2 atoms): 1 s (6×6×6 k-mesh, spin-polarised) and 1 s (1,024 k-points) on 4 vCPUs (Intel Xeon).", "PBE+D3 relaxation (2 atoms, 432 k-points, 4 steps): 7 s on 4 vCPUs (Intel Xeon).", "PBE+D3 single point with band energies, 2 runs (2 atoms, 8×8×8 k-mesh): 1 s (bands at 109 k-points) and 1 s (bands at 12 k-points) on 4 vCPUs (Intel Xeon).", "s-dftd3, D3 dispersion energies at several volumes (2 atoms): 1 s on 4 vCPUs (AMD EPYC).", "Together these used 48 vCPU-seconds."]}}